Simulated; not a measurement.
{"material": "amorphous Zr₅₁Al₂₈Si₂₁", "nominal_atomic_percent": {"Al": 28.0, "Si": 21.0, "Zr": 51.0}, "how_its_cells_were_made": "The learned potential PET-MAD-S 1.6 cooled 6 melts of about 100 atoms (starting temperature 2400 to 2800 K) at 26 to 31 K/ps, with its pressure corrected to DFT's, to 45% of their starting temperature, and then to 300 K in a few ps. VASP, in r²SCAN at one k-point, without spin, then relaxed each glass's atoms and volume at 0 K. So fast a quench leaves more disorder than a real glass has, and the composition may really crystallise or unmix.", "cell": "Number 6 of 6. One cell's values scatter about the glass's.", "atoms_in_the_cell": {"Al": 28, "Si": 21, "Zr": 51}, "structure": {"method": "A learned potential's quench, relaxed in r²SCAN by VASP.", "cubic_cell_side_angstrom": 12.445, "positions_angstrom": {"Al": [[8.14, 7.98, 3.24], [6.55, 12.2, 4.72], [5.98, 4.96, 2.93], [7.89, 7.79, 7.92], [6.08, 6.1, 9.63], [9.0, 9.43, 10.19], [0.75, 7.37, 10.42], [2.64, 1.66, 3.26], [8.15, 4.79, 8.23], [2.46, 11.65, 7.63], [7.46, 11.79, 7.3], [5.62, 7.56, 3.98], [5.75, 10.0, 8.18], [0.3, 0.88, 0.65], [5.12, 0.53, 2.68], [1.85, 6.14, 12.43], [3.23, 9.13, 8.39], [4.26, 9.85, 5.97], [3.26, 4.68, 3.28], [0.24, 10.49, 2.34], [7.05, 1.85, 6.18], [6.97, 11.52, 10.01], [10.37, 2.61, 3.57], [3.97, 4.69, 11.56], [2.95, 2.77, 8.68], [6.34, 8.71, 1.25], [9.85, 0.29, 2.3], [4.05, 0.07, 5.12]], "Si": [[11.14, 8.54, 11.18], [11.62, 4.51, 2.21], [4.94, 5.43, 5.25], [9.52, 8.16, 5.61], [8.98, 4.99, 12.2], [5.6, 1.1, 10.7], [1.31, 11.71, 11.48], [4.07, 9.5, 0.2], [11.65, 5.85, 9.3], [10.79, 0.95, 11.09], [0.09, 2.68, 11.4], [3.65, 5.43, 8.82], [11.48, 8.39, 1.76], [9.69, 10.39, 6.53], [7.59, 3.37, 0.77], [11.66, 1.84, 5.67], [1.23, 9.47, 6.87], [0.45, 6.02, 5.52], [2.26, 9.02, 2.7], [8.07, 10.52, 12.25], [10.6, 1.65, 7.8]], "Zr": [[1.31, 9.02, 0.11], [7.19, 9.5, 5.53], [0.59, 3.66, 4.27], [7.62, 2.03, 3.09], [9.36, 3.47, 6.03], [10.3, 3.5, 9.9], [2.84, 7.51, 4.92], [11.01, 8.68, 8.24], [0.56, 0.96, 9.27], [7.72, 10.95, 2.47], [12.44, 3.77, 7.49], [1.04, 6.48, 2.64], [2.63, 11.8, 1.41], [2.74, 4.57, 6.39], [9.32, 0.34, 5.35], [3.77, 11.14, 10.41], [8.18, 0.88, 12.08], [3.54, 7.5, 10.62], [4.75, 10.16, 3.13], [1.94, 1.57, 6.14], [12.43, 0.57, 3.46], [5.65, 11.67, 0.3], [9.06, 8.04, 0.54], [3.94, 7.01, 1.57], [7.92, 1.61, 8.82], [9.13, 6.64, 10.18], [4.95, 2.76, 4.66], [10.18, 10.15, 3.69], [6.31, 8.73, 10.78], [1.41, 6.96, 7.83], [6.86, 3.6, 10.65], [10.48, 6.1, 6.98], [1.42, 4.58, 10.17], [4.93, 2.85, 1.14], [5.58, 3.91, 7.53], [2.88, 1.68, 11.42], [0.74, 10.04, 9.54], [10.39, 2.67, 0.74], [5.03, 7.28, 7.23], [12.27, 8.59, 4.87], [10.69, 6.52, 3.69], [9.97, 11.85, 9.04], [1.52, 3.51, 1.13], [8.86, 4.95, 2.57], [7.59, 6.0, 5.42], [10.9, 11.0, 0.13], [12.07, 11.69, 6.72], [1.93, 10.94, 4.62], [4.92, 0.84, 7.98], [6.46, 5.99, 0.12], [11.5, 5.95, 12.41]]}}, "density": {"method": "The volume that VASP's r²SCAN gave after the learned potential's quench.", "known_error": "Against 31 measured amorphous metals it was 3% high on average, and its root-mean-square error in a change was 9%.", "g_per_cm3": 5.17}, "resistivity": {"method": "Calculated by the Kubo–Greenwood formula, in r²SCAN without spin, by our plane-wave PAW DFT code, at 500 eV on a shifted 3×3×3 mesh. The formula's delta function is broadened to a half-width of 0.1 eV at 1/e of its height. The conductivity is averaged over the axes. The structure is VASP's relaxed one, with no thermal motion, so the temperature enters only by the Fermi function. Spin–orbit coupling, localisation beyond the cell, and a real sample's impurities, voids and surfaces are left out.", "known_error": "It narrowly missed our bar on 93 measured amorphous metals with under 40% of Mn, Fe and Co. It was about 10% low on average, and the root-mean-square error of the logarithm was 26% (32% among films), against 53% for one constant. By a split made afterwards, the 71 that are based on transition metals give 21% against 28%, with 83% of clearly different pairs in the right order, where our bar is 85%. All ten that measure over 300 µΩ cm came out at 0.4 to 0.7 of that. Only one of the 93 held nitrogen, and none was a boride or phosphide of an early transition metal.", "cautions": ["Some of these results are doubtful; see the notes after them."], "at_300_k_microohm_cm": 238.0, "at_other_broadenings_microohm_cm": {"0.05 eV": 257.0, "0.2 eV": 222.0, "0.4 eV": 209.0}, "notes_on_the_results": {"cautions": ["In this cell, the program found no broadening at which the conductivity is level at 300 K.", "The ten checked alloys that were calculated at over 200 µΩ cm came out at 0.5 to 1.4 of their measured values, and mostly too low."]}}, "density_of_states": {"method": "Our sums over the same levels, in r²SCAN without spin, by our plane-wave PAW DFT code, each broadened by exp(−x²/s²) with s = 0.15 eV, and counting both spins.", "known_error": "It wasn't checked against measurements. A measured Sommerfeld coefficient is larger than the bare one, by the electrons' coupling to vibrations and spins.", "at_the_fermi_level_per_ev_and_atom": 0.58}, "run_times": ["r²SCAN ground state and Kubo–Greenwood sums in our DFT code (100 atoms): 202 s on 16 vCPUs (AMD EPYC)."]}